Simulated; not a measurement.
{"formula": "Cr2VS4", "space_group": "Pbam", "property": "Bader charges", "method": {"name": "r²SCAN, with Bader's analysis of the density", "program": "our DFT code", "known_error": "In our tests on over 100 crystals, our DFT code's and VASP's mean charges of an element differed by 0.01 e in the median, and by about 0.3 e at most, in perchlorates, where our DFT code's match a calculation with all the electrons."}, "notes": ["A Bader charge is not an oxidation state: in a salt it's usually smaller, and in an alloy it also counts how the atoms share the space.", "Our own script averages the atoms' charges, and gives any maximum of the density on a bond between two like atoms of a non-metal or metalloid to those atoms.", "Electrons between the atoms, as in an electride, count as an atom's unless the density has a maximum there.", "The remaining notes are on the crystal's structure and ground state.", "Without a U, r²SCAN can turn an insulating sulfide or selenide with moments into a metal, as r²SCAN did GaV₄S₈ in our tests, though most such metals had no gap in HSE06 either.", "r²SCAN can give a metal moments that are too large, or that the real one lacks, and can choose the wrong order."], "caution": "The crystal's structure or ground state is in some doubt; see the notes after the results.", "values": {"mean_charges_e": {"Cr": 1.34, "V": 1.44, "S": -1.03}, "mean_basin_volumes_Å3": {"Cr": 9.6, "V": 10.0, "S": 22.3}}, "structure": {"cell": {"a": 5.756, "b": 12.076, "c": 3.402}, "sites": [["Cr", "4g", 0.0088, 0.2537, 0], ["V", "2b", 0, 0, 0.5], ["S", "4g", 0.2277, 0.9075, 0], ["S", "4h", 0.2452, 0.6661, 0.5]], "relaxed_in": "r²SCAN", "starting_structure": "a calculated one from the Alexandria database"}, "ground_state": {"method": "r²SCAN", "program": "our DFT code", "energy_above_hull_meV_per_atom": 70, "magnetic_order": "antiferromagnetic"}, "notes_on_the_results": {"notes": ["The remaining notes are on the crystal's structure and ground state.", "The crystal lies 70 meV per atom above another structure of this formula, one from the Materials Project in space group C2/m.", "In its magnetic order, a distortion shifts atoms by up to 0.05 Å, which is averaged out in the structure that is given."]}, "run_times": {"this_property": ["Our DFT code, r²SCAN single point with Bader charges (28 atoms, 180 k-points, spin-polarised): 86 s on 16 vCPUs (AMD EPYC)."]}}